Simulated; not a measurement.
{"title": "SF₆ breaking its S–F bond, on bare 4H-SiC(11-20)", "sort": "an etchant's dissociation", "process": "chemical etching, by neutral molecules or atoms in a vacuum, with no ions, light or solvent", "equation": "the surface + SF₆(g) → 4 F (each on 1 Si) + SF₂ (on 1 C)", "notation": "A star marks an atom that is bound to the rest of the solid, a dot a dangling bond, and (g) one molecule or atom in the gas.", "surface": "bare 4H-SiC(11-20).", "molecules": ["SF₆, sulfur hexafluoride"], "series": [{"series": "A molecule breaks one of its bonds on a bare surface (the surface: bare 4H-SiC(11-20))", "what_changes": "the etchant", "here": "SF₆"}, {"series": "A molecule breaks one of its bonds on a bare surface (the etchant: SF₆)", "what_changes": "the surface and its site", "here": "bare 4H-SiC(11-20)"}], "method": {"slab": "The slab was cut from the bulk crystal, with 7 atomic layers and a bare, relaxed back. The lowest 3 are held. The best arrangements from annealing with the learned potential PET-MAD-S were at most 0.01 eV lower in DFT. For this record DFT relaxed all but the 48 held atoms of the slab's 112 (Si₅₆C₅₆), in a periodic cell of 10.65 by 10.07 Å at 90° (1.07 nm²) that is 27.5 Å high.", "dft": "Plane-wave PAW DFT, with a cutoff of 570 eV (around which the plane waves fade out), a 2×2 mesh of k-points shifted from Γ by 0.5 and 0.5 of a step, Gaussian smearing of 0.01 eV and a dipole correction. Each gas is one molecule in a box, at the same cutoff. Structures were converged on r²SCAN+rVV10's own forces, to 0.03 eV/Å unless a doubt says otherwise, by our optimiser, in which a learned potential only chooses the next point. Each energy is then a single point with a search for lower electronic states, magnetic ones included. The values in HSE06-D3(BJ), rev-vdW-DF2 and RPBE are such single points on r²SCAN+rVV10's structures, and not those methods' own minima or saddles. RPBE has no dispersion term, so can put a state that dispersion binds, as it does a large adsorbed molecule, far too high.", "search": "Paths were searched with the potential PET-MAD (PET-MAD-S 1.6, learned from r²SCAN without spin), with D3(BJ) added. From 6 choices of reacting atoms it relaxed 109 poses with the bonds half made, tried to climb from 18 of them to saddles, and drove the bonds from 10 other starts, and found 19 paths, repeats included. The choices were of these sorts: with only F drawn to Si; with F drawn to Si and S to C; with F drawn to Si and S to Si. 4 of the lowest paths were then tried in DFT. The record gives one that runs downhill from the gas if there is one, and otherwise the lowest, preferring those without side reactions. Each saddle has a negative curvature in DFT, and was followed down on both sides. A lower path, or another reaction altogether, may exist. Any barrier between the gas and the path's start wasn't searched for in DFT. Beside those counts, a second search from 29 new starts, with another learned potential, offered DFT no further path. The lowest product was sought from poses of the whole gas, and then by 629 relaxations in another learned potential, with the fragments set down at random sites or as in like cases' products. DFT relaxed 6 of the forms that those searches gave. The times that are listed leave out those searches' runs on the potentials.", "zero_point_terms": "They are harmonic, from the vibrations of 12 atoms at and around the reacting bonds, with all the others held.", "warnings": "The optimiser's points go through the program's interface for dynamics, which can warn of a trajectory's energy whenever the search jumps to an unrelated structure. A real change of electronic state at a given structure shows against its single point, and is then listed as a doubt."}, "known_errors": ["This sort of step hasn't been checked against measurements. Where 17 saddles from the same search were set against experiments, mostly for small molecules on silicon and metals, r²SCAN+rVV10's energy from the gas was off by 0.38 eV on average (70% of their mean size), and too low in 16.", "In a random 44 steps with a whole barrier, a harder search from another seed moved that by a mean 0.04 eV (3%), and lowered no highest saddle by over 0.05 eV, but in two it found only a barrier 0.3 or 0.5 eV (5 or 48%) higher. Of eight with a partial or stray path, it lowered one by 1.05 eV (75% of those barriers' mean). Of 11 with no barrier, it gave a saddle in one. ", "Energies are electronic ones, extrapolated to no smearing, with no zero-point, thermal or entropy terms and no spin–orbit coupling. They hold for this slab and coverage, and the slab's size wasn't varied for this case.", "The usual search tries only some starts, at nearby pairs of sites, so for a dissociation it can miss a much easier route, such as an attack from another side or by a farther atom."], "doubts": ["Some of these results are doubtful; see the notes after them."], "reacting_bonds": {"mechanism_searched": "One S–F bond parts. The halves were drawn towards open atoms of the surface, but are free to end anywhere, or to part further.", "site_and_mechanism": "with F drawn to Si and S to Si", "bonds_to_break": ["F114–S113"], "pairs_that_the_search_drew_together": ["Si97–F114", "Si101–S113"]}, "outcome": "One saddle was found on the path. The lowest product found with no other bond of the gas parted is F (on 1 Si) + SF₅ (on 1 Si), which leaves two unpaired electrons on the surface.", "values": [{"quantity": "barrier", "definition": "The energy of the saddle less that of the path's start.", "eV": {"r²SCAN+rVV10": 0.2, "HSE06-D3(BJ)": 0.47, "rev-vdW-DF2": 0.06, "RPBE": 0.24}, "agreement": "The slab's 3 methods with dispersion span 0.41 eV, or 205% of r²SCAN+rVV10's value.", "zero_point_term_to_add_eV": {"r²SCAN+rVV10": -0.07}}, {"quantity": "saddle's energy from the gas", "definition": "The energy of the saddle less that of the reactants apart. It's negative where the saddle lies below the gas's level.", "eV": {"r²SCAN+rVV10": -0.1, "HSE06-D3(BJ)": 0.16, "rev-vdW-DF2": -0.17, "RPBE": 0.44}, "agreement": "The slab's 3 methods with dispersion disagree on the sign, and span 0.33 eV. RPBE, without dispersion, has the opposite sign to r²SCAN+rVV10.", "zero_point_term_to_add_eV": {"r²SCAN+rVV10": -0.07}}, {"quantity": "reverse barrier", "definition": "The energy of the saddle less that of the path's end.", "eV": {"r²SCAN+rVV10": 10.12, "HSE06-D3(BJ)": 10.04, "rev-vdW-DF2": 9.6, "RPBE": 9.09}, "agreement": "The slab's 3 methods with dispersion span 0.52 eV, or 5% of r²SCAN+rVV10's value.", "zero_point_term_to_add_eV": {"r²SCAN+rVV10": 0.02}}, {"quantity": "largest rise", "definition": "Each method's own largest rise from one state to a later one, between the reactants and the products, among the states that it calculated. In r²SCAN+rVV10 it's from the path's start to the saddle.", "eV": {"r²SCAN+rVV10": 0.2, "HSE06-D3(BJ)": 0.47, "rev-vdW-DF2": 0.06, "RPBE": 0.44}, "agreement": "The slab's 3 methods with dispersion span 0.41 eV, or 205% of r²SCAN+rVV10's value.", "zero_point_term_to_add_eV": {"r²SCAN+rVV10": -0.07}}, {"quantity": "adsorption energy", "definition": "The energy of the path's start less that of the reactants apart. It's negative where the gas binds, before it reacts. Only places near the reacting sites were searched.", "eV": {"r²SCAN+rVV10": -0.3, "HSE06-D3(BJ)": -0.3, "rev-vdW-DF2": -0.23, "RPBE": 0.2}, "agreement": "The slab's 3 methods with dispersion agree on the sign, and span 0.07 eV, or 23% of r²SCAN+rVV10's value. RPBE, without dispersion, has the opposite sign to r²SCAN+rVV10.", "zero_point_term_to_add_eV": {"r²SCAN+rVV10": 0.01}}, {"quantity": "reaction energy", "definition": "The energy of the path's end less that of the reactants apart. It's negative where the step releases energy. The product is the minimum in which this path ends, and may not be the lowest.", "eV": {"r²SCAN+rVV10": -10.22, "HSE06-D3(BJ)": -9.87, "rev-vdW-DF2": -9.77, "RPBE": -8.65}, "agreement": "The slab's 3 methods with dispersion agree on the sign, and span 0.45 eV, or 4% of r²SCAN+rVV10's value. RPBE, without dispersion, has the same sign as r²SCAN+rVV10.", "zero_point_term_to_add_eV": {"r²SCAN+rVV10": -0.08}}, {"quantity": "reaction energy to the lowest product found, with no further reaction", "definition": "The energy of the same bond's splitting, to the lowest product of a separate search over sites and conformers, which a learned potential proposed and DFT relaxed. No path to that product was calculated. This case's series take this value. In it S113 is bonded to F119, F118, F117, F116, F115 and Si99; F114 is bonded to Si97. The path's own product is lower, but has reacted further.", "eV": {"r²SCAN+rVV10": -3.1, "HSE06-D3(BJ)": -2.83, "rev-vdW-DF2": -2.87, "RPBE": -2.06}, "agreement": "The slab's 3 methods with dispersion agree on the sign, and span 0.27 eV, or 9% of r²SCAN+rVV10's value. RPBE, without dispersion, has the same sign as r²SCAN+rVV10."}], "rate_constants": {"about": "log₁₀ of rates in s⁻¹ over one saddle at one site, by harmonic transition-state theory. Each takes its method's energies, and r²SCAN+rVV10's quantum vibrations of the atoms that the zero-point terms cover, with those under 50 cm⁻¹ raised to that. The spread is that of the methods with dispersion. It isn't the whole error, since tunnelling, other paths, anharmonic motion and the other atoms' entropy are left out. None is given where a barrier is too low for the theory, or from a molecule that the method binds by under 3kT. They haven't been checked against measurements, and aren't rates of growth or etching.", "tables": [{"of": "From the gas over the saddle. It's for a free site and an ideal gas at 1 Torr, and holds while adsorbed molecules mostly desorb again. None is given where they would mostly fill the site.", "rates": [{"celsius": 25, "log10_per_second": {"r²SCAN+rVV10": 4.3, "HSE06-D3(BJ)": -0.2, "rev-vdW-DF2": null, "RPBE": -4.9}}, {"celsius": 250, "log10_per_second": {"r²SCAN+rVV10": 3.7, "HSE06-D3(BJ)": 1.1, "rev-vdW-DF2": 4.3, "RPBE": -1.5}, "spread_in_decades": 3.2}, {"celsius": 600, "log10_per_second": {"r²SCAN+rVV10": 3.6, "HSE06-D3(BJ)": 2.1, "rev-vdW-DF2": 4.0, "RPBE": 0.5}, "spread_in_decades": 1.9}]}, {"of": "From the path's start over the saddle. The molecule can desorb instead, so this doesn't rank gases by how readily they react.", "rates": [{"celsius": 25, "log10_per_second": {"r²SCAN+rVV10": 10.0, "HSE06-D3(BJ)": 5.6, "rev-vdW-DF2": null, "RPBE": null}}, {"celsius": 250, "log10_per_second": {"r²SCAN+rVV10": 11.2, "HSE06-D3(BJ)": 8.7, "rev-vdW-DF2": null, "RPBE": null}}, {"celsius": 600, "log10_per_second": {"r²SCAN+rVV10": 11.9, "HSE06-D3(BJ)": 10.4, "rev-vdW-DF2": null, "RPBE": null}}]}, {"of": "Backwards from the path's end over the saddle.", "rates": [{"celsius": 25, "log10_per_second": {"r²SCAN+rVV10": -158.5, "HSE06-D3(BJ)": -157.1, "rev-vdW-DF2": -149.7, "RPBE": -141.1}, "spread_in_decades": 8.8}, {"celsius": 250, "log10_per_second": {"r²SCAN+rVV10": -84.8, "HSE06-D3(BJ)": -84.0, "rev-vdW-DF2": -79.8, "RPBE": -74.9}, "spread_in_decades": 5.0}, {"celsius": 600, "log10_per_second": {"r²SCAN+rVV10": -45.7, "HSE06-D3(BJ)": -45.2, "rev-vdW-DF2": -42.7, "RPBE": -39.7}, "spread_in_decades": 3.0}]}]}, "notes": ["In the potential, 1 of the 19 paths that were found reached the product with no saddle."], "states": {"about": "All of these are r²SCAN+rVV10's, unless a key names another method. An atom's number is its place in the cell, and a bonded neighbour is any atom within about 1.3 times the sum of the covalent radii, which at a saddle can be a mere contact. Energies count from the surface before the step, with any arriving gas far away. An imaginary wavenumber is from DFT's curvature along a direction that the optimiser's model gave, so its size is a lower limit. Atoms' moments are Hirshfeld's. A slab's gap and edges are those of the whole thin slab at its k-points, surface states and underside included, so they aren't the material's own. Those points omit Γ, so they can overstate even the slab's gap, and serve only to compare states. Where a molecule has no bound empty level, its LUMO is a state of its box. The dipole is the whole cell's, and is positive where its positive end is on top.", "in_order": [{"state": "the surface before the step", "is": "a minimum", "bonded_neighbours_Å": {"Si97": "C105 1.76, C112 1.77, C95 1.85", "Si101": "C109 1.75, C105 1.77, C90 1.84"}, "bader_charges_e": {"Si97": 2.76, "Si101": 2.74}, "gap_eV": {"r²SCAN+rVV10": 1.4, "HSE06-D3(BJ)": 1.97}, "band_edges_from_the_vacuum_eV": {"r²SCAN+rVV10": {"highest_filled": -5.71, "lowest_empty": -4.3}, "HSE06-D3(BJ)": {"highest_filled": -6.03, "lowest_empty": -4.05}}, "dipole_e_Å": 0.0}, {"state": "the arriving gas", "is": "a molecule of SF₆", "lengths_Å": {"F114–S113": 1.57}, "bonded_neighbours_Å": {"S113": "F115 1.57, F119 1.57, F117 1.57, F118 1.57, F114 1.57, F116 1.57", "F114": "S113 1.57"}, "bader_charges_e": {"S113": 4.15, "F114": -0.69}, "homo_lumo_gap_eV": {"r²SCAN+rVV10": 8.23, "HSE06-D3(BJ)": 10.01}}, {"state": "the path's start", "is": "a minimum", "energy_eV": -0.3, "lengths_Å": {"F114–S113": 1.6, "Si97–F114": 2.72, "Si101–S113": 4.37}, "bonded_neighbours_Å": {"Si97": "C105 1.76, C112 1.77, C95 1.85", "Si101": "C109 1.75, C105 1.77, C90 1.84", "S113": "F118 1.57, F119 1.57, F115 1.57, F116 1.57, F117 1.58, F114 1.60", "F114": "S113 1.60"}, "bader_charges_e": {"Si97": 2.79, "Si101": 2.75, "S113": 4.14, "F114": -0.71, "sum over the atoms from the gas": -0.04}, "gap_eV": {"r²SCAN+rVV10": 1.41, "HSE06-D3(BJ)": 1.98}, "dipole_e_Å": 0.14}, {"state": "the saddle", "is": "a saddle", "energy_eV": -0.1, "lengths_Å": {"F114–S113": 1.87, "Si97–F114": 1.84, "Si101–S113": 4.35}, "imaginary_wavenumber_per_cm": 591, "bonded_neighbours_Å": {"Si97": "C105 1.78, C112 1.79, C95 1.88, F114 1.84", "Si101": "C109 1.75, C105 1.77, C90 1.84", "S113": "F119 1.55, F118 1.57, F115 1.58, F116 1.58, F117 1.58, F114 1.87", "F114": "Si97 1.84, S113 1.87"}, "bader_charges_e": {"Si97": 2.97, "Si101": 2.74, "S113": 3.81, "F114": -0.71, "sum over the atoms from the gas": -0.25}, "gap_eV": {"r²SCAN+rVV10": 0.15, "HSE06-D3(BJ)": 0.59}, "dipole_e_Å": 0.47}, {"state": "the path's end", "is": "a minimum", "energy_eV": -10.22, "lengths_Å": {"F114–S113": 5.04, "Si97–F114": 1.6, "Si101–S113": 2.91}, "bonded_neighbours_Å": {"Si97": "F114 1.60, C112 1.80, C105 1.85, C95 1.91", "Si101": "F117 1.59, C105 1.81, C90 1.85, C109 1.96", "S113": "F119 1.59, F116 1.62, C109 1.69", "F114": "Si97 1.60"}, "bader_charges_e": {"Si97": 3.06, "Si101": 3.04, "S113": 1.75, "F114": -0.88, "sum over the atoms from the gas": -3.08}, "moments_muB": {"cell": 2.0, "C105": 0.6, "C107": 0.58}, "gap_eV": {"r²SCAN+rVV10": 0.39, "HSE06-D3(BJ)": 0.98}, "dipole_e_Å": -0.06, "other_bonds_since_the_reactants": "Si99–F115, Si100–F118, Si101–F117 and C109–S113 formed, and S113–F115, S113–F117 and S113–F118 parted"}]}, "structures": {"about": "Positions in Å of the reacting groups and the atoms that hold them, with the vacuum along +z. The minima and saddles are r²SCAN+rVV10's. The slab is periodic in its plane, so two bonded atoms may be printed a cell apart.", "the path's start": "C90 8.01 8.20 13.74; C95 6.22 10.70 13.75; Si97 5.15 9.95 15.06; Si99 5.50 4.92 15.06; Si100 10.83 4.92 15.06; Si101 6.91 7.45 15.01; C105 5.33 8.20 15.29; C109 7.08 5.72 15.20; C112 3.58 10.75 15.20; S113 7.00 9.91 18.62; F114 6.40 10.69 17.37; F115 5.74 8.98 18.63; F116 6.26 10.92 19.58; F117 7.73 8.91 17.65; F118 8.25 10.85 18.59; F119 7.59 9.15 19.86", "the saddle": "C90 8.01 8.20 13.73; C95 6.21 10.70 13.75; Si97 5.20 9.99 15.18; Si99 5.50 4.92 15.05; Si100 10.83 4.92 15.05; Si101 6.91 7.45 15.01; C105 5.33 8.22 15.27; C109 7.08 5.72 15.20; C112 3.58 10.74 15.20; S113 6.43 10.13 18.39; F114 6.11 10.67 16.63; F115 5.22 9.13 18.25; F116 5.42 11.27 18.81; F117 7.40 9.03 17.81; F118 7.60 11.18 18.37; F119 6.71 9.72 19.86", "the path's end": "C90 8.00 8.17 13.76; C95 6.21 10.70 13.75; Si97 5.26 10.09 15.29; Si99 5.22 5.07 15.24; Si100 10.78 4.95 15.26; Si101 7.10 7.62 15.28; C105 5.41 8.26 15.11; C109 7.05 5.67 15.41; C112 3.58 10.73 15.18; S113 7.65 5.30 16.94; F114 6.01 10.61 16.60; F115 4.45 5.69 16.48; F116 7.99 3.72 16.87; F117 7.77 8.05 16.66; F118 10.01 5.50 16.58; F119 6.37 5.00 17.84"}, "notes_on_the_results": {"doubts": ["The program warned of the electronic state or energy of the lowest product (changed order).", "By the path's end, S113–F115, S113–F117 and S113–F118 parted too. The search didn't ask for that, and the energies include it.", "The total spin changes between the saddle and the path's end. The crossing between the spin states wasn't calculated, and may lie higher or slow the step.", "The program warned of the electronic state or energy of the path's end (changed order)."]}, "run_times": ["search for the step's paths with the learned potential PET-MAD and D3(BJ) (119 atoms): 3,426 s on 16 vCPUs (AMD EPYC).", "starts for a second search with the learned potential PET-MAD and D3(BJ) (119 atoms): 474 s on 8 vCPUs (AMD EPYC).", "searches for saddles and their ends with a learned potential, and not DFT (119 atoms): 54 s on one shared H100.", "r²SCAN+rVV10 relaxation, with the learned potential PET-MAD choosing the steps, 14 runs (112 to 119 atoms): 69 to 1,269 s each on 16 vCPUs (AMD EPYC, AMD EPYC 9755, Intel Xeon, Intel Xeon 6975P-C).", "r²SCAN+rVV10 single point, with a search for lower electronic states, 20 runs (112 to 119 atoms): 89 to 1,321 s each on 16 vCPUs (AMD EPYC, AMD EPYC 9755, Intel Xeon, Intel Xeon 6975P-C).", "r²SCAN+rVV10 relaxation of a molecule in the DFT code, with the learned potential PET-MAD choosing the steps (7 atoms): 19 s on 8 vCPUs (AMD EPYC).", "r²SCAN+rVV10 single point of a molecule in the DFT code, with a search for lower electronic states (7 atoms): 17 s on 8 vCPUs (AMD EPYC).", "r²SCAN+rVV10 search for saddles and their ends in the DFT code, with the learned potential PET-MAD choosing the steps, 2 runs (119 atoms): 1,704 to 19,451 s each on 16 vCPUs (AMD EPYC, Intel Xeon).", "rev-vdW-DF2 single point, with a search for lower electronic states, 2 runs (112 to 119 atoms): 63 to 283 s each on 16 vCPUs (AMD EPYC, AMD EPYC 9755).", "RPBE single point, with a search for lower electronic states, 2 runs (112 to 119 atoms): 43 to 204 s each on 16 vCPUs (AMD EPYC, AMD EPYC 9755).", "HSE06-D3(BJ) single point, with a search for lower electronic states, 2 runs (112 to 119 atoms): 19 to 23 s each on one H100.", "rev-vdW-DF2 single point of a molecule in the DFT code, with a search for lower electronic states (7 atoms): 13 s on 8 vCPUs (AMD EPYC).", "RPBE single point of a molecule in the DFT code, with a search for lower electronic states (7 atoms): 8 s on 8 vCPUs (AMD EPYC).", "HSE06-D3(BJ) single point of a molecule in the DFT code, with a search for lower electronic states (7 atoms): 31 s on 8 vCPUs (AMD EPYC).", "rev-vdW-DF2 single points on 3 structures in the DFT code, with a search for lower electronic states (119 atoms): 779 s on 16 vCPUs (AMD EPYC 9755).", "RPBE single points on 3 structures in the DFT code, with a search for lower electronic states (119 atoms): 538 s on 16 vCPUs (Intel Xeon 6975P-C).", "HSE06-D3(BJ) single points on 3 structures in the DFT code, with a search for lower electronic states (119 atoms): 80 s on one H100.", "r²SCAN+rVV10 force constants by finite differences in the DFT code, 4 runs (112 to 119 atoms): 489 to 10,527 s each on 16 vCPUs (AMD EPYC 9755, Intel Xeon 6975P-C).", "r²SCAN+rVV10 force constants by finite differences in the DFT code (7 atoms): 94 s on 8 vCPUs (AMD EPYC)."]}